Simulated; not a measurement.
{"formula": "Ba2Nb2O7", "space_group": "Cmc2_1", "property": "Seebeck coefficient against doping and temperature", "of": {"carriers": "holes"}, "method": {"name": "Boltzmann equation at a constant relaxation time, on HSE06's bands with spin–orbit coupling, as our own script fitted them to its levels and r²SCAN's", "program": "The DFT code and BoltzTraP2 26.3.1", "known_error": "In our only tests with gaps over 1 eV in r²SCAN, on three oxides and TiCoSb, whose gaps reach 2.2 eV, it fell short of all 14 measured coefficients, typically by a third. Our checks add no k-points between the lines that a note describes, so a value can occasionally be off by several times what they show, above all where many bands cross near an edge, as in a supercell."}, "notes": ["Each mass is that of one parabolic band with as many holes and the same conductivity or Seebeck coefficient.", "While one sign of carrier conducts, the coefficient depends on how the relaxation time changes with energy, and not on its length. The second set of values has scattering in proportion to the density of states, which in doped crystals missed measurements by more, nearly always falling short, and sometimes had the wrong sign.", "The highest power factor is sought among the dopings of 10¹⁷ to 10²¹ per cm³ that give the coefficient the carriers' own sign, and leave the Fermi level within 0.5 eV of the gap.", "Doping only moves the Fermi level in the static crystal's bands, which is crude at 10²¹ per cm³. Phonon drag and polarons are left out, and whether the crystal can be so doped or so heated isn't calculated.", "The remaining notes are on the crystal's structure and ground state.", "In a wide-gap oxide of Ti, V, Nb, Ta, Mo or W, the gap in r²SCAN is typically 0 to 15% below the measured edge of absorption, by our tests."], "caution": "Some of these results are doubtful; see the notes after them.", "values": {"net_doping_per_cm3": [1e+18, 1e+19, 1e+20, 1e+21], "seebeck_coefficient_microvolt_per_K": {"300 K": [734, 536, 336, 129], "600 K": [766, 567, 368, 162], "900 K": [784, 586, 387, 183]}, "seebeck_coefficient_with_scattering_by_density_of_states_microvolt_per_K": {"300 K": [774, 575, 376, 168], "600 K": [797, 598, 399, 188], "900 K": [798, 600, 400, 190]}, "seebeck_coefficient_by_axis_microvolt_per_K": {"a": {"300 K": [735, 536, 337, 129], "600 K": [765, 567, 367, 161], "900 K": [782, 584, 385, 180]}, "b": {"300 K": [null, null, null, null], "600 K": [null, null, null, null], "900 K": [null, null, null, null]}, "c": {"300 K": [null, null, null, null], "600 K": [null, null, null, null], "900 K": [null, null, null, null]}}, "conductivity_over_relaxation_time_1e18_per_ohm_m_s": {"300 K": [0.0086, 0.086, 0.86, 8.4], "600 K": [0.0083, 0.083, 0.83, 8.1], "900 K": [0.0078, 0.077, 0.77, 7.5]}, "conductivity_over_relaxation_time_by_axis_1e18_per_ohm_m_s": {"a": {"300 K": [0.025, 0.25, 2.5, 25], "600 K": [0.025, 0.25, 2.5, 24], "900 K": [0.023, 0.23, 2.3, 22]}, "b": {"300 K": [null, null, null, null], "600 K": [null, null, null, null], "900 K": [null, null, null, null]}, "c": {"300 K": [null, null, null, null], "600 K": [null, null, null, null], "900 K": [null, null, null, null]}}, "fermi_level_below_the_valence_band_top_eV": {"300 K": [-0.17, -0.11, -0.05, 0.03], "600 K": [-0.37, -0.25, -0.13, 0.01], "900 K": [-0.58, -0.41, -0.23, -0.02]}, "conductivity_mass_in_electron_masses": {"300 K": [3.3, 3.3, 3.3, 3.3], "600 K": [3.4, 3.4, 3.4, 3.5], "900 K": [3.6, 3.6, 3.6, 3.8]}, "seebeck_mass_in_electron_masses": {"300 K": [6.4, 6.4, 6.3, 5.0], "600 K": [4.1, 4.1, 4.0, 3.4], "900 K": [3.2, 3.2, 3.1, 2.8]}, "highest_power_factor_over_relaxation_time_1e10_W_per_m_K2_s": {"300 K": 16, "600 K": 22, "900 K": 25}, "doping_at_that_power_factor_per_cm3": {"300 K": 5e+20, "600 K": 8e+20, "900 K": 9e+20}, "seebeck_coefficient_at_that_power_factor_microvolt_per_K": {"300 K": 186, "600 K": 187, "900 K": 190}, "gap_of_these_bands_eV": 4.25}, "structure": {"cell": {"a": 4.018, "b": 27.277, "c": 6.019}, "sites": [["Ba", "4a", 0, 0.0514, 0], ["Ba", "4a", 0, 0.2008, 0.4276], ["Nb", "4a", 0, 0.3364, 0.451], ["Nb", "4a", 0, 0.4389, 0.9934], ["O", "4a", 0, 0.0531, 0.5242], ["O", "4a", 0, 0.1527, 0.9833], ["O", "4a", 0, 0.2873, 0.6632], ["O", "4a", 0, 0.2968, 0.2116], ["O", "4a", 0, 0.3906, 0.7828], ["O", "4a", 0, 0.403, 0.2788], ["O", "4a", 0, 0.4941, 0.7899]], "relaxed_in": "r²SCAN", "starting_structure": "a guess, made by putting other elements into another crystal's structure, and relaxing or resizing it with learned potentials"}, "ground_state": {"method": "r²SCAN", "program": "dft", "energy_above_hull_meV_per_atom": 10, "magnetic_order": "none"}, "notes_on_the_results": {"notes": ["The bands are r²SCAN's, corrected by a fit to HSE06's own levels at 36 k-points. Near the edges the fit misses a point that is left out of it by about 4 meV, on average.", "The bands have a gap of 4.25 eV, against a gap of 3.27 eV in r²SCAN with spin–orbit coupling.", "The sums count the calculated bands' states within 1.2 eV of the band edges, with BoltzTraP2's limit on the Fermi function's argument (fd._FD_XMAX) set to 60. For the second set, our script finds the mean squared velocity at each energy in bins of 0.005 meV, on up to eight randomly shifted k-meshes.", "BoltzTraP2 interpolated the bands from 494 k-points that symmetry leaves distinct, and misses further points near the edges by about 1 meV. The crystal's lattice planes lie up to 13.6 Å apart, so each k-point near a band edge was put on a line of 16 across the zone, at right angles to those planes. As a check, the sums were repeated with lines of half as many, and with a Fourier series that is smoother from one line to the next, each time with other random shifts. That changes the given tables of Seebeck coefficients and conductivities by 4% or less, with a coefficient's size taken as at least 86 μV/K and at most 500. The values along an axis are null wherever it conducts under 2% as well as the best, since the fit's errors of a few meV can exceed the bands' own dispersion along it.", "The values without an axis are for grains of all orientations side by side. It can conduct under 5% as well along b and along c as it does at best, so the coefficient there is of little use."]}, "run_times": {"this_property": ["r²SCAN+SOC single point with band energies, 10 runs (22 atoms, 40 k-points): from 38 s (bands at 9 k-points) to 6.9 min (bands at 76 k-points) on 16 vCPUs, summing to 21 min.", "Gaussian-process model of a hybrid's correction to the bands, 3 runs: 2 to 3 s each on 4 vCPUs (Intel Xeon), summing to 7 s.", "HSE06+SOC single point with band energies, 3 runs (22 atoms, 15 k-points, light settings): from 4.1 min (bands at 9 k-points) to 4.7 min (bands at 12 k-points) on 32 vCPUs (AMD EPYC), summing to 13 min.", "BoltzTraP2, band interpolation and Boltzmann transport, 3 runs (22 atoms, 40 bands): from 23 s (276 irreducible k-points) to 52 s (494 irreducible k-points) on 4 vCPUs (AMD EPYC), summing to 1.8 min.", "Together these used 13 vCPU-hours."]}}